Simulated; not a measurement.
{"formula": "Mn2In2O7", "space_group": "Fd-3m", "property": "Bader charges", "method": {"name": "r²SCAN+U (U = 1.7 eV on Mn), with Bader's analysis of the density", "program": "our DFT code", "known_error": "In our tests on over 100 crystals, our DFT code's and VASP's mean charges of an element differed by 0.01 e in the median, and by about 0.3 e at most, in perchlorates, where our DFT code's match a calculation with all the electrons."}, "notes": ["Sites are numbered by element in the order of the structure's list, and are given only where an element's atoms differ by 0.05 e or more.", "A Bader charge is not an oxidation state: in a salt it's usually smaller, and in an alloy it also counts how the atoms share the space.", "Our own script averages the atoms' charges, and gives any maximum of the density on a bond between two like atoms of a non-metal or metalloid to those atoms.", "The remaining notes are on the crystal's structure and ground state.", "In our tests on oxides, the gap in r²SCAN with a U missed measured ones by 0.5 eV on average, and was about as often too wide as too narrow.", "r²SCAN+U can choose the wrong magnetic order, or give one to a crystal that really has none."], "values": {"mean_charges_e": {"Mn": 2.04, "In": 2.01, "O": -1.16}, "charges_of_unlike_sites_e": {"O1": -1.26, "O2": -1.14}, "mean_basin_volumes_Å3": {"Mn": 6.7, "In": 11.4, "O": 11.3}}, "structure": {"origin_choice": 2, "cell": {"a": 9.734}, "sites": [["Mn", "16c", 0, 0, 0], ["In", "16d", 0.5, 0.5, 0.5], ["O", "8b", 0.375, 0.375, 0.375], ["O", "48f", 0.3309, 0.125, 0.125]], "relaxed_in": "r²SCAN+U (U = 1.7 eV on Mn)", "starting_structure": "a calculated one from the Materials Project"}, "ground_state": {"method": "r²SCAN+U", "program": "our DFT code", "energy_above_hull_meV_per_atom": 0, "magnetic_order": "ferromagnetic"}, "run_times": {"this_property": ["Our DFT code, r²SCAN+U single point with Bader charges (22 atoms, 6×6×6 k-mesh, spin-polarised): 37 s on 4 vCPUs (AMD EPYC)."]}}